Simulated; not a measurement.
{"formula": "Ni2SiO4", "space_group": "Fd-3m", "property": "the elastic constants, and the bulk, shear and Young's moduli, in a hybrid", "method": {"name": "small strains in a hybrid, starting from the crystal as relaxed in r²SCANh", "program": "dft", "run_in": "r²SCANh", "as_run": ["The DFT code strained the relaxed crystal in r²SCANh. Its stresses aren't corrected for its coarse k-mesh, since r²SCAN may not hold this insulator's state."], "in_general": "The crystal is strained slightly along each independent direction, in the hybrid that relaxed it and its own magnetic order. Each cell's atoms are relaxed on a coarse k-mesh, and r²SCAN's change of stress on a fine one corrects for that, except in a magnetic or correlated insulator, or where a strain nearly closes r²SCAN's gap. The moduli are Hill's means at 0 K. The DFT code relaxes the crystal and each strained cell's atoms, and gives the stresses. Our own scripts combine them and fit the constants."}, "notes": ["The DFT code strained the relaxed crystal in r²SCANh. Its stresses aren't corrected for its coarse k-mesh, since r²SCAN may not hold this insulator's state."], "structure": {"origin_choice": 2, "cell": {"a": 8.025}, "sites": [["Ni", "16c", 0, 0, 0], ["Si", "8b", 0.375, 0.375, 0.375], ["O", "32e", 0.2562, 0.2562, 0.2562]], "relaxed_in": "r²SCANh", "starting_structure": "a measured one from the Crystallography Open Database"}, "values": {"bulk_modulus_in_GPa": 232, "shear_modulus_in_GPa": 113, "Young's_modulus_in_GPa": 291}, "notes_on_the_results": {"notes": ["Elastic constants in GPa (atoms relaxed under strains of about 1%, averaged over magnetic domains): C₁₁ = 386, C₁₂ = 155, C₄₄ = 111.", "A polycrystal, by Hill's mean: bulk modulus 232 GPa, shear modulus 113 GPa, Young's modulus 291 GPa, Poisson's ratio 0.29."]}, "run_times": {"this_calculation": ["r²SCANh relaxation in a fixed cell for the elastic constants, 5 runs (28 atoms, 32 k-points, spin-polarised): from 58 s (3 steps) to 2.0 min (6 steps) on 16 vCPUs, summing to 6.3 min."]}}